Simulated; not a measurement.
{"formula": "Ta2Nb3W2", "space_group": "C2/m", "property": "optical response and colour of a metal", "method": {"name": "r²SCAN", "program": "dft", "known_error": "In our tests on 21 metals, its reflectance near 633 nm missed the measured one by 4 percentage points in the median, but by 19 to 28 in copper, TiN and AuAl₂, and in an earlier test by 38 in VN."}, "notes": ["The spectrum is that of independent particles, without local fields or spin–orbit coupling. The free electrons' damping isn't calculated, but taken as 0.1 eV. The transitions between bands are smeared by 0.1 eV, and their lifetimes, which would smooth peaks and dips, are left out.", "A reflectance is a flat surface's at normal incidence, and the colour is that of its mirror reflection in daylight. They and ε are means over polarisations. The film is free-standing and has that mean ε, and the sunlight is AM1.5G. The sphere is far smaller than the wavelength, and a value for a range is a mean over photon energy.", "The lowest plasmon is taken as the first energy at which ε₁ rises through zero with an ε₂ under 2, or under 5 if that zero is sharp. The strongest peak of energy loss can lie far higher. Over 8 eV ε₁ often grazes zero, so the plasmon can be many eV wide, and another zero could have counted. Its energy hasn't been tested against measurement."], "values": {"unscreened_plasma_energy_of_free_electrons_eV": 6.38, "least_unscreened_plasma_energy_over_polarisations_eV": 6.02, "polarisation_of_plasmon_and_onset": "in the direction in which the crystal conducts best", "lowest_plasmon_eV": 14.22, "interband_onset_eV": null, "reflectance_percent": {"450 nm": 53, "550 nm": 54, "633 nm": 56, "650 nm": 56}, "permittivity_at_633_nm": {"ε1": -1.6, "ε2": 21}, "interband_ε2": {"0.5 eV": 116, "0.75 eV": 45, "1 eV": 25, "1.25 eV": 18, "1.5 eV": 17, "2 eV": 21, "3 eV": 20, "5 eV": 22}, "plasmonic_quality_−ε1/ε2_at_633_nm": 0.08, "colour_CIELAB": {"L*": 79, "a*": 1, "b*": 1, "C*": 2}, "sunlight_absorbed_by_an_opaque_piece_percent": 34, "daylight_through_a_10_nm_film_percent": 21, "width_of_hyperbolic_range_eV": 0.0, "absorption_of_a_small_sphere_in_water_um2_per_um3": {"400 to 700 nm": 12, "700 to 1350 nm": 4.9}, "mean_interband_ε2_from_800_to_2500_nm": 36}, "structure": {"cell": {"a": 9.808, "b": 4.579, "c": 5.429, "beta": 95.99}, "sites": [["Ta", "4i", 0.4246, 0, 0.712], ["Nb", "2a", 0, 0, 0], ["Nb", "4i", 0.2838, 0, 0.1541], ["W", "4i", 0.1389, 0, 0.572]], "relaxed_in": "r²SCAN", "starting_structure": "a calculated one from the Alexandria database"}, "ground_state": {"method": "r²SCAN", "program": "dft", "energy_above_hull_meV_per_atom": 24, "magnetic_order": "none"}, "notes_on_the_results": {"notes": ["The free electrons' plasma energy is 6.38 eV (6.8 at 4° from c, 6.3 nearly perpendicular to the bc plane and 6.0 along b). The plasmon is given for light polarised in the direction in which the crystal conducts best. That polarisation's ε₁ first rises through zero at 2.31 eV, but with an ε₂ of 21 that is too damped to count as a plasmon. The lowest zero that is sharp, or has little loss, is the plasmon at 14.22 eV.", "Up to 8 eV, the mean ε₂ of the transitions between bands has a local peak of 23 at 5.1 eV. For light polarised in the direction in which the crystal conducts best, the ε₂ of the transitions between bands is already over 1 at 0.3 eV, the lowest energy that is looked at, so no onset is given. A clear window, in which it stays under 1 just above the plasmon, is looked for only where the plasmon lies under 5 eV.", "Between 0.5 and 5 eV, a small sphere of it in water absorbs with its most prominent peak at 4.04 eV, where its cross-section for each volume is 28 μm² per μm³ and ε is 0.79 + 14i for the polarisation that absorbs most. The sphere's plasmon needs ε₁ near −3.5 and a small ε₂.", "From 2.19 eV to 2.35 eV, ε₁ is negative for one polarisation and positive for another, and that is the widest of several such stretches. But to count as hyperbolic it has to be larger in size than ε₂ in both, and no such range is 0.05 eV wide. Within that stretch it comes nearest at 2.26 eV, where ε is −0.22 + 20i at 31° from c and 0.27 + 21i at 37° from a."]}, "run_times": {"this_property": ["r²SCAN single point with independent-particle optics (7 atoms, 512 k-points, 256-point k-mesh for the optics, 120 bands, k·p interpolation between the k-points): 1.9 min on 4 vCPUs (AMD EPYC)."]}}